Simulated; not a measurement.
{"formula": "CdAl4As4Se", "space_group": "R3m", "property": "effective masses", "method": {"name": "r²SCAN without spin–orbit coupling or phonons, as the bare bands' conductivity masses, averaged over each edge's carriers at 300 K", "program": "The DFT code and BoltzTraP2 26.3.1", "known_error": "In our tests against HSE06 with spin–orbit coupling, r²SCAN's mean masses were 8% off for the electrons of 12 semiconductors and 13% off for the holes of nine, which were mostly too light."}, "notes": ["A carrier's mass is the harmonic mean over directions.", "The distance to the next band is the least at one k-point, among the states within 0.1 eV of the edge.", "Spin–orbit coupling splits a degenerate valence top, and can make the holes' density-of-states mass lighter.", "Coordinates of k are in the reciprocal axes of the conventional cell.", "The remaining notes are on the crystal's structure and ground state.", "The gap in r²SCAN is typically 20 to 30% too narrow, by our tests."], "structure": {"cell": {"a": 4.05, "c": 50.354}, "sites": [["Cd", "3a", 0, 0, 0], ["Al", "3a", 0, 0, 0.1964], ["Al", "3a", 0, 0, 0.4], ["Al", "3a", 0, 0, 0.5944], ["Al", "3a", 0, 0, 0.7982], ["As", "3a", 0, 0, 0.0512], ["As", "3a", 0, 0, 0.2455], ["As", "3a", 0, 0, 0.4491], ["As", "3a", 0, 0, 0.8473], ["Se", "3a", 0, 0, 0.642]], "relaxed_in": "r²SCAN", "starting_structure": "a calculated one, made by putting other elements into a structure from the Materials Project or the Crystallography Open Database and relaxing it with the learned potential PET-OMat"}, "values": {"electron_mass_mₑ": 0.37, "electron_masses_by_direction_mₑ": {"in the ab plane": 0.32, "along c": 0.5}, "electron_density_of_states_mass_mₑ": 0.87, "effective_density_of_conduction_states_at_300_K_per_cm3": 2e+19, "conduction_bottom_at": "zone-boundary point k = (0, 0.5, 1)", "distance_to_the_next_conduction_band_eV": 0.44, "hole_mass_mₑ": 0.74, "hole_masses_by_direction_mₑ": {"in the ab plane": 0.54, "along c": 3.2}, "hole_density_of_states_mass_mₑ": 1.6, "effective_density_of_valence_states_at_300_K_per_cm3": 5e+19, "valence_top_at": "Γ", "distance_to_the_next_valence_band_eV": 0.0}, "ground_state": {"method": "r²SCAN", "program": "dft", "energy_above_hull_meV_per_atom": 11, "magnetic_order": "none"}, "notes_on_the_results": {"notes": ["Two bands meet at the valence top."]}, "run_times": {"this_property": ["r²SCAN single point with band energies (10 atoms, 49 k-points, bands at 28 k-points): 8 s on 4 vCPUs (AMD EPYC).", "r²SCAN single point with band energies, 5 runs (10 atoms, 49 k-points): from 12 s (bands at 253 k-points) to 29 s (bands at 251 k-points) on 16 vCPUs (AMD EPYC), summing to 1.7 min.", "BoltzTraP2, band interpolation and Boltzmann transport (10 atoms, 9 bands, 656 irreducible k-points): 17 s on 4 vCPUs (AMD EPYC).", "Together these used 29 vCPU-minutes."]}}